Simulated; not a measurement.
{"formula": "Cd5SeS4", "space_group": "R3m", "property": "lattice thermal conductivity", "of": {"temperature_K": 300}, "method": {"name": "the phonons' Boltzmann equation with three-phonon, four-phonon and isotope scattering, and wave-like tunnelling between branches, on forces from r²SCAN+rVV10", "program": "The DFT code, phono3py 4.13 and FourPhonon 1.3, with our own scripts for the force constants", "known_error": "In our test of r²SCAN near 300 K on 44 crystals that are bonded in three dimensions, it lay typically 13% above single crystals' measured values and 50% above polycrystals', and one in ten was off by a factor of 2."}, "notes": ["Se and S are ordered here on sites with like surroundings, over which a real sample may mix them at random. The conductivity is the ordered model's. Scattering by disorder is left out, so the disordered alloy's may be several times lower, above all where it mixes unlike masses.", "The conductivity is a mean over directions, for the perfect lattice as it is at 0 K, whether or not that survives to this temperature.", "The force constants were fitted to the forces in 142 randomly displaced supercells, with Born charges found by perturbation theory with r²SCAN.", "The strongest bonds set the cubic forces' share, which says little of a loosely held atom.", "The carriers' medians are weighted by the heat that each mode carries, and that of the free path needn't be the product of the other two. These medians follow whichever modes still carry the heat, so more scattering can raise them.", "Branches are counted from the lowest at each wavevector.", "The phonons' mesh has 867 wavevectors, and a listed mode's share of the heat is that of all its equivalent wavevectors together. The modes nearest Γ also stand for the longer waves that the mesh misses, so their shares, and those of the lowest frequencies, depend on the mesh. The four-phonon rates are sampled at random, so the lifetime and share of a mode that is scattered mostly that way can be far off.", "Tunnelling between branches is in the conductivity, and is left out of the shares of the heat and of the medians.", "The grains' walls are taken to scatter every phonon. The values by axis within one grain have the bulk crystal's tunnelling.", "An element's sites are numbered in the order in which the structure lists them.", "Wavevectors q are in the reciprocal axes of the conventional cell.", "The remaining notes are on the crystal's structure and ground state.", "The gap in r²SCAN+rVV10 is typically 20 to 30% too narrow, by our tests."], "structure": {"cell": {"a": 4.171, "c": 51.13}, "sites": [["Cd", "3a", 0, 0, 0], ["Cd", "3a", 0, 0, 0.1965], ["Cd", "3a", 0, 0, 0.3987], ["Cd", "3a", 0, 0, 0.5955], ["Cd", "3a", 0, 0, 0.7976], ["Se", "3a", 0, 0, 0.6471], ["S", "3a", 0, 0, 0.0494], ["S", "3a", 0, 0, 0.2461], ["S", "3a", 0, 0, 0.4483], ["S", "3a", 0, 0, 0.8472]], "relaxed_in": "r²SCAN+rVV10", "starting_structure": "a calculated one from the Alexandria database"}, "values": {"conductivity_W_per_m_K": 6.1, "conductivity_by_axis_W_per_m_K": {"a": 6.7, "b": 6.7, "c": 5.1}, "isotopically_pure_conductivity_W_per_m_K": 6.3, "conductivity_in_100_nm_grains_W_per_m_K": 3.4, "conductivity_by_axis_within_one_100_nm_grain_W_per_m_K": {"a": 3.8, "b": 3.8, "c": 2.4}, "frequency_below_which_heat_is_carried_in_100_nm_grains_cm-1": {"50%": 46, "90%": 109}, "percent_of_heat_by_the_lowest_three_branches_in_100_nm_grains": 34, "lattice_thermal_diffusivity_mm2_per_s": 4.1, "isochoric_heat_capacity_MJ_per_m3_K": 1.51, "heat_carriers": {"median_free_path_nm": 86, "median_speed_km_per_s": 1.8, "median_lifetime_ps": 45, "percent_of_heat_capacity_that_carries_half_the_heat": 1.3}, "frequency_below_which_heat_is_carried_cm-1": {"50%": 33, "90%": 72}, "percent_of_heat_by_frequency_cm-1": {"0 to 20": 17, "20 to 40": 44, "40 to 60": 22, "60 to 80": 8, "80 to 100": 2, "100 to 120": 4, "over 120": 3}, "percent_of_heat_by_branch": {"1": 17, "2": 20, "3": 14, "4": 5, "5": 6, "6": 6, "7 to 30": 33}, "modes_that_carry_the_most_heat": [{"branch": 3, "at": "q = (1/17, 0, 0)", "equivalent_wavevectors": 6, "frequency_cm-1": 24, "speed_km_per_s": 4.2, "lifetime_ps": 140, "percent_of_heat": 7.6}, {"branch": 1, "at": "q = (1/17, 0, 0)", "equivalent_wavevectors": 6, "frequency_cm-1": 9, "speed_km_per_s": 1.9, "lifetime_ps": 290, "percent_of_heat": 3.2}, {"branch": 2, "at": "q = (1/17, 0, 0)", "equivalent_wavevectors": 6, "frequency_cm-1": 10, "speed_km_per_s": 1.9, "lifetime_ps": 300, "percent_of_heat": 3.1}, {"branch": 6, "at": "q = (1/17, 0, 1)", "equivalent_wavevectors": 6, "frequency_cm-1": 33, "speed_km_per_s": 3.5, "lifetime_ps": 69, "percent_of_heat": 2.7}, {"branch": 2, "at": "q = (0, 1/17, 1)", "equivalent_wavevectors": 6, "frequency_cm-1": 20, "speed_km_per_s": 2.4, "lifetime_ps": 120, "percent_of_heat": 2.2}, {"branch": 1, "at": "q = (1/17, 1/17, 1)", "equivalent_wavevectors": 12, "frequency_cm-1": 19, "speed_km_per_s": 1.8, "lifetime_ps": 110, "percent_of_heat": 1.7}, {"branch": 1, "at": "q = (1/17, 0, 1)", "equivalent_wavevectors": 6, "frequency_cm-1": 16, "speed_km_per_s": 1.9, "lifetime_ps": 150, "percent_of_heat": 1.6}, {"branch": 2, "at": "q = (1/17, 0, 1)", "equivalent_wavevectors": 6, "frequency_cm-1": 16, "speed_km_per_s": 1.7, "lifetime_ps": 170, "percent_of_heat": 1.5}], "heat_capacity_weighted_anharmonic_linewidth_percent_of_frequency": 1.4, "cubic_forces_at_classical_thermal_displacements_percent_of_harmonic": 24, "four_phonon_percent_of_heat_carrying_phonons_scattering": 36, "tunnelling_percent_of_conductivity": 2}, "ground_state": {"method": "r²SCAN+rVV10", "program": "dft", "energy_above_hull_meV_per_atom": 7, "magnetic_order": "none"}, "notes_on_the_results": {"notes": ["The conductivity would be 87% higher without four-phonon scattering, and 2% lower in the relaxation-time approximation. The rise without four-phonon scattering is more than those collisions' share suggests, partly since it rests on modes with little other scattering, which are sampled coarsely.", "Our own correction for the longest sound waves, which phono3py's mesh samples poorly, gives 11% of the conductivity.", "Tunnelling isn't calculated again for the mean values without four-phonon scattering, with one isotope of each element and in grains, but is held at 0.15 W/(m K).", "By the fitted force constants, the lowest optical mode at Γ is 25 cm⁻¹, moving the atoms mostly perpendicular to c, with 71% of its kinetic energy on Cd (33% on Cd1 and 21% on Cd2) and 20% on Se; and the lowest mode of the waves that double the cell, at q = (0, 0, 3/2), is 15 cm⁻¹, moving the atoms mostly perpendicular to c, with 70% of its kinetic energy on Cd (27% on Cd1 and 26% on Cd3), 18% on Se and 12% on S. Under 40 cm⁻¹ the fit can be off by tens of cm⁻¹, and can hide a weak instability.", "A separate calculation of its harmonic spectrum, by frozen waves, found no imaginary mode at its own wavevectors."]}, "run_times": {"this_property": ["Drawing of randomly displaced supercells: 1 s on 4 vCPUs (AMD EPYC).", "r²SCAN+rVV10 single point, 142 runs: from 8 s (30 atoms, 9 k-points) to 54 s (50 atoms, 24 k-points) on 16 vCPUs (AMD EPYC), summing to 32 min.", "r²SCAN+rVV10 single point, 4 runs (40 atoms, 4 k-points): 16 to 24 s each on 4 vCPUs (AMD EPYC), summing to 77 s.", "r²SCAN DFPT permittivity and Born charges with their ground state (10 atoms, 121 k-points, further k-points of its own for the field's response): 65 s on 16 vCPUs (AMD EPYC).", "phono3py and FourPhonon, phonon Boltzmann transport with three-phonon scattering and randomly sampled four-phonon processes, after a fit of force constants to given forces (10 atoms, 867 three-phonon q-points): 4.0 min on 16 vCPUs (Intel Xeon).", "Together these used 10 vCPU-hours."]}}